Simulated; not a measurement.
{"formula": "Y3IrAl3SnSi", "space_group": "P-6", "property": "relaxed structure and formation energy", "method": {"name": "r²SCAN", "program": "dft", "known_error": "On alloys and other crystals with few anions or none in our tests, it missed measured formation enthalpies by 0.05 eV per atom and volumes by 1.5% on average. Its competing phases and elements may have used any of our builds. Put on one zero, their energies agreed within 0.13 meV per atom in nine of ten, but about one magnetic run in fifty ended in another state."}, "notes": ["A learned potential took the relaxation's first steps, and DFT finished it. No distortion of lower symmetry was looked for, except any that an order of spins or orbitals brings, so the crystal may be unstable against one.", "The values with spin–orbit coupling rest on a further run, with no atom moved. All the others leave it out.", "The hull is built from a list of measured and predicted phases of these elements, in the same method. Most of those were relaxed by a learned potential and then loosely by DFT, which in a few left the potential's cell as it was.", "In our tests the cohesive energies of 22 transition metals missed by 0.4 eV per atom on average, and a compound carries its elements' errors in proportion.", "The states at the Fermi level are averaged over about 0.1 eV.", "Our list of phases has no other structure of this formula, so none was compared.", "r²SCAN puts grey tin, the reference for Sn, about 0.1 eV per atom too far below white tin, the metal (against the real difference in Mehl et al., arXiv:2010.07168). So a metal's formation energy can be about 0.1 eV too high for each Sn atom, as our fit to measured intermetallics also finds, with a wide scatter. That changes its energy above the hull only where elemental Sn is a competing phase."], "values": {"formation_energy_eV_per_atom": -0.887, "energy_above_hull_meV_per_atom": 35, "cohesive_energy_eV_per_atom": 5.13, "band_gap_eV": 0.0, "states_at_fermi_level_per_eV_per_atom": 0.24, "unenhanced_sommerfeld_coefficient_mJ_per_K2_per_mol_of_atoms": 0.57, "density_g_per_cm3": 6.18, "volume_Å3_per_atom": 20.51, "magnetic_order": "none", "formation_energy_with_spin_orbit_eV_per_atom": -0.885, "band_gap_with_spin_orbit_eV": 0.0, "states_at_fermi_level_with_spin_orbit_per_eV_per_atom": 0.25, "dimensions_of_bonding": 3, "is_polar": false, "nearest_neighbours_Å": {"Ir–Al": 2.66, "Al–Si": 2.78, "Al–Sn": 2.86, "Y–Ir": 2.89}, "neighbours": {"Y": "1 Ir at 2.89 Å, 2 Si at 2.98 Å, 2 Sn at 3.07 Å, 6 Al (2 at 3.22, 2 at 3.36 and 2 at 3.37 Å) and 2 Y at 3.59 Å", "Ir": "6 Al at 2.66 Å and 3 Y at 2.89 Å", "Al": "2 Ir at 2.66 Å, 2 Al at 2.74 Å, 1 Si at 2.78 Å, 1 Sn at 2.86 Å and 6 Y (2 at 3.22, 2 at 3.36 and 2 at 3.37 Å)", "Sn": "3 Al at 2.86 Å and 6 Y at 3.07 Å", "Si": "3 Al at 2.78 Å and 6 Y at 2.98 Å"}, "lowest_mixture_of_other_formulas": [{"formula": "Y3IrAl3Si2", "space_group": "P-62m", "share_of_atoms": 0.5, "formation_energy_eV_per_atom": -0.932, "structure_is_from": "OQMD"}, {"formula": "Y2Ir3Al9", "space_group": "Cmcm", "share_of_atoms": 0.259, "formation_energy_eV_per_atom": -0.941, "structure_is_from": "the Materials Project"}, {"formula": "Y5Sn4", "space_group": "Pnma", "share_of_atoms": 0.167, "formation_energy_eV_per_atom": -0.891, "structure_is_from": "the Materials Project"}, {"formula": "YSn", "space_group": "Cmcm", "share_of_atoms": 0.074, "formation_energy_eV_per_atom": -0.853, "structure_is_by_analogy": true}], "energy_above_that_mixture_meV_per_atom": 35}, "structure": {"cell": {"a": 7.063, "c": 4.273}, "sites": [["Y", "3j", 0.4144, 0.0117, 0], ["Ir", "1a", 0, 0, 0], ["Al", "3k", 0.2289, 0.2194, 0.5], ["Sn", "1d", "1/3", "2/3", 0.5], ["Si", "1f", "2/3", "1/3", 0.5]], "relaxed_in": "r²SCAN", "before_relaxation": {"source": "a calculated one from the Open Quantum Materials Database", "space_group": "P-6", "cell": {"a": 7.088, "c": 4.277}, "sites": [["Y", "3j", 0.4152, 0.0125, 0], ["Ir", "1a", 0, 0, 0], ["Al", "3k", 0.2307, 0.2206, 0.5], ["Sn", "1d", "1/3", "2/3", 0.5], ["Si", "1f", "2/3", "1/3", 0.5]]}}, "notes_on_the_results": {"notes": ["The formation energy is relative to hcp Y (ferromagnetic in r²SCAN, unlike the real metal; the moments lower that metal by about 40 meV per Y atom), fcc Ir, fcc Al, grey Sn and diamond Si.", "No lower state came from starting with parallel spins."]}, "run_times": {"relaxation_and_ground_state": ["The learned potential PET-MAD, first guess at the structure, which DFT may not use (9 atoms): 14 s on 4 vCPUs (AMD EPYC).", "r²SCAN single point, 5 runs (9 atoms): from 9 s (200 k-points, light settings) to 17 s (96 k-points, spin-polarised) on 4 vCPUs (AMD EPYC), summing to 73 s.", "r²SCAN relaxation (9 atoms, 243 k-points, 5 steps): 11 s on 16 vCPUs (AMD EPYC).", "r²SCAN single point with band energies (9 atoms, 324 k-points, bands at 168 k-points): 9 s on 16 vCPUs (AMD EPYC).", "r²SCAN single point with density of states (9 atoms, 112 k-points, 896-point k-mesh for the density of states): 16 s on 4 vCPUs (AMD EPYC).", "r²SCAN+SOC single point with density of states (9 atoms, 112 k-points, 896-point k-mesh for the density of states): 19 s on 16 vCPUs (AMD EPYC).", "Together these used 17 vCPU-minutes."]}}